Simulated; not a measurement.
{"formula": "Li2MnHfO4", "space_group": "I-4m2", "property": "refractive index and optical absorption", "method": {"name": "r²SCAN+U by independent particles, moved to HSE06's gap, without excitons, local fields, phonons or spin–orbit coupling", "program": "dft", "known_error": "We have no test on magnets, and in our tests on 54 other crystals with direct gaps over 1.2 eV, it missed the refractive index measured below the gap by 3% on average."}, "notes": ["In a magnet one shift for all transitions is crude, and those within an ion's own shell, which colour many such crystals, are missing.", "The onsets share the error of HSE06's gap. In our tests on eight chalcogenides of divalent manganese, HSE06 missed the measured gap by 0.3 eV on average, and was about 1 eV too narrow in the one oxide.", "The remaining notes are on the crystal's structure and ground state.", "In our tests on oxides of divalent Mn or Ni, the gap in r²SCAN with a U was mostly too narrow, by up to 1.8 eV.", "r²SCAN+U can choose the wrong magnetic order, or give one to a crystal that really has none."], "caution": "Some of these results are doubtful; see the notes after them.", "structure": {"cell": {"a": 4.204, "c": 9.423}, "sites": [["Li", "2a", 0, 0, 0], ["Li", "2c", 0, 0.5, 0.25], ["Mn", "2b", 0, 0, 0.5], ["Hf", "2d", 0, 0.5, 0.75], ["O", "4e", 0, 0, 0.2522], ["O", "4f", 0, 0.5, 0.5307]], "relaxed_in": "r²SCAN+U (U = 1.7 eV on Mn)", "starting_structure": "a calculated one from the Alexandria database"}, "values": {"refractive_index_at_long_wavelengths": 1.94, "electronic_permittivity": 3.75, "refractive_index_at_589_nm": 1.97, "refractive_index_at_589_nm_by_polarisation": {"across c": 1.96, "along c": 1.99}, "birefringence_at_long_wavelengths": 0.033, "birefringence_at_589_nm": 0.034, "abbe_number": 37, "onset_of_direct_absorption_at_1_per_μm_eV": 4.35, "onset_above_band_gap_eV": 0.9, "onset_of_direct_absorption_at_10_per_μm_eV": 4.78, "direct_absorption_at_589_nm_per_μm": 0, "efficiency_of_an_ideal_solar_cell_0.5_μm_thick_by_direct_absorption_percent": 0.0}, "ground_state": {"method": "r²SCAN+U", "program": "dft", "energy_above_hull_meV_per_atom": 21, "magnetic_order": "antiferromagnetic"}, "notes_on_the_results": {"notes": ["Every transition is moved up by 0.98 eV, which makes the least direct gap 3.45 eV, as in HSE06. That is also its band gap.", "The transition across r²SCAN+U's least direct gap is forbidden or nearly so: its Kane energy 2|p|²/m is under 0.01 eV. The first transition at that point whose mean Kane energy is 1 eV or more lies 3.02 eV higher.", "Direct absorption that is under 1 per μm, but can still matter in a thick piece, begins at the least direct gap of 3.45 eV.", "Some polarisation reaches 1 per μm at 4.34 eV, and at 4.44 eV all of them do, a spread of 0.10 eV. By axis, it is first reached at 4.34 eV across c and 4.44 eV along c.", "Up to 10 eV, the mean ε₂, smoothed by 0.1 eV, has peaks of 1.1 at 4.9 eV, 1.6 at 6.4 eV, 4.4 at 7.3 eV and 5.2 at 8.6 eV.", "The order of its spins splits polarisations that the given structure makes alike, so the spread of the onsets is unsure, and the birefringence may owe something to that order."]}, "run_times": {"this_property": ["HSE06 single point with band energies (16 atoms, 48 k-points, bands at 4 k-points, spin-polarised): 60 s on 16 vCPUs (Intel Xeon).", "r²SCAN+U single point with independent-particle optics (16 atoms, 240 k-points, 120-point k-mesh for the optics, 132 bands, k·p interpolation between the k-points, spin-polarised): 89 s on 16 vCPUs (Intel Xeon).", "r²SCAN+U single point with independent-particle optics (16 atoms, 240 k-points, 1 k-point for the optics, 42 empty bands, spin-polarised): 55 s on 16 vCPUs (Intel Xeon).", "Together these used 54 vCPU-minutes."]}}